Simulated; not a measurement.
{"formula": "CuAlZrS4", "space_group": "Imma", "property": "Seebeck coefficient against doping and temperature", "of": {"carriers": "electrons"}, "method": {"name": "Boltzmann equation at a constant relaxation time, on r²SCAN's bands with spin–orbit coupling", "program": "The DFT code and BoltzTraP2 26.3.1", "known_error": "In our tests on 18 doped crystals with gaps under 1 eV in r²SCAN, it missed 76 measured coefficients by 24 μV/K in the median, and nine in ten by under 100."}, "notes": ["BoltzTraP2 interpolated the bands from 193 k-points that symmetry leaves distinct, and misses further points near the edges by about 2 meV.", "The undoped values hang on the gap, and the coefficient above all on the assumption that electrons and holes have the same relaxation time.", "Each mass is that of one parabolic band with as many electrons and the same conductivity or Seebeck coefficient. Those are of the electrons alone, and count the undoped crystal's own among them.", "The values without an axis are for grains of all orientations side by side.", "While one sign of carrier conducts, the coefficient depends on how the relaxation time changes with energy, and not on its length. The second set of values has scattering in proportion to the density of states, which in doped crystals missed measurements by more, nearly always falling short, and sometimes had the wrong sign.", "Doping only moves the Fermi level in the static crystal's bands, which is crude at 10²¹ per cm³. Phonon drag and polarons are left out, and whether the crystal can be so doped or so heated isn't calculated.", "The remaining notes are on the crystal's structure and ground state.", "r²SCAN puts Cu's and Ag's filled d levels too high, so such a compound's gap is typically 0.6 to 1.1 eV too narrow, and can close."], "caution": "Some of these results are doubtful; see the notes after them.", "structure": {"cell": {"a": 7.148, "b": 7.246, "c": 10.286}, "sites": [["Cu", "4e", 0, 0.25, 0.633], ["Al", "4c", 0.25, 0.25, 0.25], ["Zr", "4a", 0, 0, 0], ["S", "8h", 0, 0.0229, 0.2498], ["S", "8i", 0.2497, 0.25, 0.4929]], "relaxed_in": "r²SCAN", "starting_structure": "a calculated one from the Alexandria database"}, "values": {"net_doping_per_cm3": [1e+18, 1e+19, 1e+20, 1e+21], "seebeck_coefficient_microvolt_per_K": {"300 K": [-299, -139, -49, null], "600 K": [-92, -181, -103, null], "900 K": [-52, -93, -146, null]}, "seebeck_coefficient_with_scattering_by_density_of_states_microvolt_per_K": {"300 K": [-238, -80, -8, null], "600 K": [-191, -141, -26, null], "900 K": [-139, -129, -54, null]}, "seebeck_coefficient_by_axis_microvolt_per_K": {"a": {"300 K": [-300, -138, -48, null], "600 K": [-138, -190, -98, null], "900 K": [-99, -127, -138, null]}, "b": {"300 K": [-303, -147, -59, null], "600 K": [-59, -186, -128, null], "900 K": [-38, -91, -182, null]}, "c": {"300 K": [-289, -135, -42, null], "600 K": [-7, -146, -82, null], "900 K": [51, -1, -111, null]}}, "conductivity_over_relaxation_time_1e18_per_ohm_m_s": {"300 K": [0.12, 1.1, 7.0, null], "600 K": [0.6, 1.1, 6.6, null], "900 K": [2.0, 2.2, 6.2, null]}, "conductivity_over_relaxation_time_by_axis_1e18_per_ohm_m_s": {"a": {"300 K": [0.22, 1.9, 12, null], "600 K": [1.0, 1.9, 11, null], "900 K": [3.2, 3.6, 11, null]}, "b": {"300 K": [0.069, 0.62, 4.9, null], "600 K": [0.4, 0.69, 4.9, null], "900 K": [1.6, 1.7, 5.1, null]}, "c": {"300 K": [0.073, 0.62, 3.7, null], "600 K": [0.39, 0.61, 3.3, null], "900 K": [1.3, 1.3, 2.9, null]}}, "undoped_seebeck_coefficient_microvolt_per_K": {"300 K": -171, "600 K": -66, "900 K": -46}, "undoped_seebeck_coefficient_with_scattering_by_density_of_states_microvolt_per_K": {"300 K": -361, "600 K": -196, "900 K": -140}, "undoped_seebeck_coefficient_by_axis_microvolt_per_K": {"a": {"300 K": -245, "600 K": -119, "900 K": -95}, "b": {"300 K": -102, "600 K": -27, "900 K": -31}, "c": {"300 K": -55, "600 K": 25, "900 K": 57}}, "undoped_conductivity_over_relaxation_time_1e18_per_ohm_m_s": {"300 K": 0.025, "600 K": 0.57, "900 K": 2.0}, "undoped_conductivity_over_relaxation_time_by_axis_1e18_per_ohm_m_s": {"a": {"300 K": 0.043, "600 K": 0.95, "900 K": 3.2}, "b": {"300 K": 0.016, "600 K": 0.39, "900 K": 1.6}, "c": {"300 K": 0.018, "600 K": 0.38, "900 K": 1.3}}, "undoped_carriers_of_each_sign_per_cm3": {"300 K": 1.6e+17, "600 K": 4.5e+18, "900 K": 2e+19}, "fermi_level_above_the_conduction_band_bottom_eV": {"300 K": [-0.02, 0.06, 0.23, null], "600 K": [-0.03, 0.02, 0.21, null], "900 K": [0.0, 0.02, 0.17, null]}, "conductivity_mass_in_electron_masses": {"300 K": [0.24, 0.27, 0.41, null], "600 K": [0.31, 0.32, 0.43, null], "900 K": [0.39, 0.4, 0.47, null]}, "seebeck_mass_in_electron_masses": {"300 K": [0.24, 0.26, 0.36, null], "600 K": [0.29, 0.3, 0.4, null], "900 K": [0.37, 0.38, 0.46, null]}, "highest_power_factor_over_relaxation_time_1e10_W_per_m_K2_s": {"300 K": 3.2, "600 K": 10, "900 K": 20}, "doping_at_that_power_factor_per_cm3": {"300 K": 4e+20, "600 K": 5e+20, "900 K": 6e+20}, "seebeck_coefficient_at_that_power_factor_microvolt_per_K": {"300 K": -39, "600 K": -68, "900 K": -87}, "with_a_coefficient_of_at_least_100_microvolt_per_K": {"highest_power_factor_over_relaxation_time_1e10_W_per_m_K2_s": {"300 K": 2.1, "600 K": 7.1, "900 K": 19}, "doping_at_that_power_factor_per_cm3": {"300 K": 1e+19, "600 K": 1e+20, "900 K": 4e+20}, "seebeck_coefficient_at_that_power_factor_microvolt_per_K": {"300 K": -130, "600 K": -101, "900 K": -100}}, "gap_of_these_bands_eV": 0.2}, "ground_state": {"method": "r²SCAN", "program": "dft", "energy_above_hull_meV_per_atom": 46, "magnetic_order": "none"}, "notes_on_the_results": {"notes": ["The undoped crystal's own electrons and holes change the coefficient by 10 μV/K or more up to 10¹⁸ per cm³ at 300 K, up to 10¹⁹ at 600 K and up to 10¹⁹ at 900 K, and the second set's often at heavier doping and lower temperature too. Those values hang on the gap, and on giving electrons and holes the same relaxation time. r²SCAN usually makes a gap too narrow. HSE06 gives these bands a gap of 0.86 eV.", "The bands have a gap of 0.20 eV, against a gap of 0.21 eV without spin–orbit coupling.", "Within 0.3 eV of their bottom, the conduction bands have minima at Γ (one valley).", "A null Seebeck coefficient at one doping is where the Fermi level would lie over 0.5 eV beyond the gap, which wasn't calculated.", "The highest power factor is sought among the dopings of 10¹⁷ to 10²¹ per cm³ that give the coefficient the carriers' own sign, and leave the Fermi level within 0.5 eV of the gap. At 300, 600 and 900 K its coefficient is under 100 μV/K in size, so the carriers' own conduction of heat would leave a poor thermoelectric."]}, "run_times": {"this_property": ["r²SCAN+SOC single point with band energies, 4 runs (14 atoms, 4×4×4 k-mesh): from 23 s (bands at 21 k-points) to 43 s (bands at 86 k-points) on 16 vCPUs, summing to 2.0 min.", "BoltzTraP2, band interpolation and Boltzmann transport (14 atoms, 10 bands, 193 irreducible k-points): 13 s on 4 vCPUs (AMD EPYC).", "BoltzTraP2, band interpolation and search for valleys (14 atoms, 10 bands, 193 irreducible k-points): 9 s on 4 vCPUs (AMD EPYC).", "Together these used 33 vCPU-minutes."]}}